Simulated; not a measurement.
{"formula": "Co2Nb9S6", "space_group": "P-62m", "property": "magnetic moments under pressure", "method": {"name": "r²SCAN, from cells of slightly less and more volume with the shape and atoms relaxed, at 0 K", "program": "dft", "known_error": "In our tests of r²SCAN on three strongly magnetic metals, the net moment's fall with pressure was within 12% of the measured one in two of them, but three times too small in YFe₂, and in 29 crystals whose d ln m/d ln V was 1 or more, another meta-GGA found no magnetic order in half, and typically differed by a factor of two in the rest."}, "notes": ["The remaining notes are on the crystal's structure and ground state.", "r²SCAN can give a metal moments that are too large, or that the real one lacks, and can choose the wrong order."], "caution": "The crystal's structure or ground state is in some doubt; see the notes after the results.", "values": {"log_moment_slope_with_log_volume": 1.46, "hydrostatic_bulk_modulus_GPa": 121}, "structure": {"cell": {"a": 10.307, "c": 3.368}, "sites": [["Co", "2c", "1/3", "2/3", 0], ["Nb", "3f", 0.4548, 0, 0], ["Nb", "6k", 0.199, 0.7375, 0.5], ["S", "3f", 0.6992, 0, 0], ["S", "3g", 0.2754, 0, 0.5]], "relaxed_in": "r²SCAN", "starting_structure": "a guess, made by putting other elements into another crystal's structure, and relaxing or resizing it with learned potentials"}, "ground_state": {"method": "r²SCAN", "program": "dft", "energy_above_hull_meV_per_atom": 0, "magnetic_order": "antiferromagnetic"}, "notes_on_the_results": {"notes": ["With 2% less and more volume (steps of 0.02 in ln V), and the shape and atoms relaxed, in the same magnetic order, the pressure changes by +2.53 and −2.32 GPa, which is a bulk modulus of 121 GPa. Each 1% of volume changes a by 0.37% and c by 0.26%.", "The integral of the spin density's size, which is 0.22 μB per atom, changes by −2.99% when squeezed and by +2.84% when stretched, so d ln m/d ln V is 1.46.", "The remaining notes are on the crystal's structure and ground state.", "In its magnetic order, a distortion shifts atoms by up to 0.02 Å, which is averaged out in the structure that is given."]}, "run_times": {"this_property": ["r²SCAN relaxation in a fixed cell, 8 runs (34 atoms, 160 k-points, spin-polarised): from 2.6 min (3 steps) to 11 min (7 steps) on 16 vCPUs, summing to 43 min."]}}